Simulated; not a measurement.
{"formula": "SrLuCuSe3", "space_group": "Cmcm", "property": "orbital make-up of the electronic states", "method": {"name": "r²SCAN, with Löwdin's projections of the states", "program": "our DFT code", "known_error": "In our tests on 61 crystals, our DFT code and VASP agreed within 0.05 eV on a centre and 1 point on a share nine times in ten, but another choice of orbitals often changes a share by 10 to 60% of itself, and typically moves a centre by 0.1 eV, or by 0.3 for an early metal's d and 0.7 for a metal's p."}, "notes": ["Our DFT code projects the states on free atoms' orbitals, made orthogonal by Löwdin's method, and our own script averages over energy, so counts and shares are approximate.", "A shell's centre is the mean energy of the middle 80% of its filled states, over all its element's atoms, and its marks are the means around their 10% and 90% points. Its count includes its share of the bonds, so a formally empty shell has one too.", "Energies are from the valence-band top, and states are counted down to −12 eV, or −17 for Lu 5d and Se 4p. A shell may have gaps between its marks, so its centre is a mean and needn't be a level. Weight in a distant band can pull a mark far out, and the centre too.", "The shares of the highest filled and the lowest empty state are means over any states that are degenerate with them. Those within 0.3 eV can differ, since a flatter band nearby can outweigh that state.", "The rest of the states lies in shells that aren't named, such as most elements' outer s, or in no orbital, as between the atoms. Most metals' empty p shells aren't projected on, so their neighbours' counts and shares take in part of that weight.", "The empty d shell of Sr is projected on for the shares, and not for the counts.", "The d shells of Sr and Lu are wide enough to take in part of the neighbours' states, so their weight in the filled states can be too high.", "r²SCAN puts Lu's filled 4f levels too high, so their centre is too shallow.", "These states are calculated without spin–orbit coupling, which would split Lu 4f and Se 4p.", "The remaining notes are on the crystal's structure and ground state.", "r²SCAN puts Cu's and Ag's filled d levels too high, so such a compound's gap is typically 0.6 to 1.1 eV too narrow, and can close."], "values": {"filled_shells": {"Lu 5d": {"electrons_per_atom": 2.0, "centre_eV": null, "lower_mark_eV": null, "upper_mark_eV": -1.2}, "Lu 4f": {"electrons_per_atom": 14.0, "centre_eV": -4.99, "lower_mark_eV": -5.0, "upper_mark_eV": -4.9}, "Cu 3d": {"electrons_per_atom": 9.8, "centre_eV": -1.97, "lower_mark_eV": -3.4, "upper_mark_eV": -0.8}, "Se 4p": {"electrons_per_atom": 5.0, "centre_eV": -2.96, "lower_mark_eV": -4.7, "upper_mark_eV": -0.9}}, "shares_within_0.3_eV_of_the_valence_band_top_percent": {"Se 4p": 59, "Cu 3d": 35, "Sr 4d": 2, "Lu 5d": 2, "the rest": 2}, "shares_within_0.3_eV_of_the_conduction_band_bottom_percent": {"Lu 5d": 53, "Sr 4d": 29, "Se 4p": 6, "Cu 3d": 4, "the rest": 7}, "shares_of_the_highest_filled_state_percent": {"Se 4p": 65, "Cu 3d": 33, "Sr 4d": 1, "the rest": 1}, "shares_of_the_lowest_empty_state_percent": {"Lu 5d": 52, "Sr 4d": 30, "Cu 3d": 6, "Se 4p": 4, "the rest": 8}}, "structure": {"cell": {"a": 4.045, "b": 13.523, "c": 10.428}, "sites": [["Sr", "4c", 0, 0.2486, 0.25], ["Lu", "4a", 0, 0, 0], ["Cu", "4c", 0, 0.5288, 0.25], ["Se", "4c", 0, 0.923, 0.25], ["Se", "8f", 0, 0.3633, 0.563]], "relaxed_in": "r²SCAN", "starting_structure": "a calculated one from the Materials Project"}, "ground_state": {"method": "r²SCAN", "program": "our DFT code", "energy_above_hull_meV_per_atom": 0, "magnetic_order": "none"}, "notes_on_the_results": {"notes": ["Part of Lu 5d lies far down, among the s bands, which pull its lower mark down to −12.9 eV, and can pull its centre too, which comes out at −4.13 eV, so neither is given as a value."]}, "run_times": {"this_property": ["Our DFT code, r²SCAN single point with density of states, 2 runs (12 atoms, 147 k-points, 1,176-point k-mesh for the density of states): 48 to 69 s each on 16 vCPUs (AMD EPYC).", "Of these, the runs added for the analysis of the shells (methods run: r²SCAN) used 13 vCPU-minutes.", "Of these, the runs added for the analysis of the band edges (methods run: r²SCAN) used 18 vCPU-minutes.", "A calculation may also rest on runs that weren't added for it."]}}